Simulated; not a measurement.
{"formula": "KZnAs", "space_group": "P6_3/mmc", "property": "spin–orbit splittings at the band edges", "method": {"name": "r²SCAN with spin–orbit coupling", "program": "dft", "known_error": "In our tests on 11 semiconductors with no atom heavier than tellurium, r²SCAN's split-off energies were typically 5% under the measured ones (in Carrier and Wei, arXiv:cond-mat/0403409), while its gaps are usually too narrow, and its spin splittings have had only one test against measurement (Sakano et al., arXiv:1205.3005)."}, "notes": ["The bands, and so the gap, were made self-consistent with spin–orbit coupling, with no atom moved.", "The crystal has an inversion, which with time reversal keeps every level twofold, so no band's spins are split."], "caution": "The crystal's structure or ground state is in some doubt; see the notes after the results.", "structure": {"cell": {"a": 4.196, "c": 10.109}, "sites": [["K", "2a", 0, 0, 0], ["Zn", "2c", "1/3", "2/3", 0.25], ["As", "2d", "1/3", "2/3", 0.75]], "relaxed_in": "r²SCAN+rVV10", "starting_structure": "a measured one from the Crystallography Open Database"}, "values": {"r²SCAN_gap_without_the_coupling_eV": 0.91, "r²SCAN_gap_with_the_coupling_eV": 0.83, "valence_top_at": "Γ", "conduction_bottom_at": "Γ", "valence_spin_splitting_meV": 0, "valence_spin_splitting_coefficient_α_eV_Å": 0, "conduction_spin_splitting_meV": 0, "conduction_spin_splitting_coefficient_α_eV_Å": 0}, "ground_state": {"method": "r²SCAN+rVV10", "program": "dft", "energy_above_hull_meV_per_atom": 0, "magnetic_order": "none"}, "notes_on_the_results": {"notes": ["Without the coupling, neither edge is a threefold level that lies clear of the other bands, so no split-off energy is given.", "The remaining notes are on the crystal's structure and ground state.", "At its size, the gap in r²SCAN+rVV10 is typically 20 to 40% too narrow, by our tests, and can be under half the real one."]}, "run_times": {"this_property": ["r²SCAN single point, 2 runs (6 atoms): 6 s (108 k-points) and 9 s (324 k-points) on 4 vCPUs (AMD EPYC).", "r²SCAN single point with band energies, 2 runs (6 atoms, 192 k-points): 5 s (bands at 3 k-points) and 15 s (bands at 104 k-points) on 4 vCPUs (AMD EPYC).", "r²SCAN+SOC single point with band energies (6 atoms, 147 k-points, with a search for the band edges over many further k-points): 6 s on 16 vCPUs (AMD EPYC).", "Together these used 3.9 vCPU-minutes."]}}